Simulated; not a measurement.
{"reaction": "[MoO₃F(H₂O)₂]⁻ + e⁻ ⇌ [MoOF(OH)₄]²⁻", "what": "Reduction of Mo(VI) with 1 × fluoride, at a net charge of −1, to Mo(V), with no proton", "ligand": {"name": "fluoride", "as_a_neutral_molecule": "HF", "SMILES_without_its_movable_protons,_and_with_its_donors_numbered": "[F-:1]"}, "about": "An equilibrium in water at 25 °C and infinite dilution, of the sort that decides what wet etches, cleans and polishes dissolve and keep in solution. A complex here has one central atom, and is given in its lowest form found, with whatever number of bound waters that has. Ions and ligands are crossed to fill series, so many of these species would really precipitate, polymerise or react further, or form too slowly to be seen, and none of that is considered.", "series": ["Reduction of M(VI) with 1 × fluoride, at a net charge of −1, to M(V), with no proton", "Reduction of Mo(VI) with 1 × L, at a net charge of −1, to Mo(V), with no proton", "Reduction of Mo(VI) with n × fluoride, at a net charge of −1, to Mo(V), with no proton", "Reduction of Mo(VI) with 1 × fluoride, at a net charge of q, to Mo(V), with no proton"], "method": {"solvent": "There are two models of the water, both inside a continuum. The fuller one gives each solute 12 explicit outer waters, beyond any that are bound to its centre. The other has no outer waters. The continuum has no hydrogen bonds, and hydrates small or highly charged ions too weakly, so without outer waters a reaction that neutralises charge is often too favourable by many powers of ten.", "structures": "The learned potential OrbMol-v2, with a cheap continuum and corrections from DFT, searched the number of bound waters, the donors, the protons' places, the shape and the conformation. The lowest forms were then relaxed in B3LYP-D4 by PySCF, in C-PCM water with SMD's radii, with def2-SVP on H to F, def2-TZVP on heavier atoms (less the main groups' f functions), and diffuse functions on N, chalcogens and halogens. They were ranked by their free energy in ωB97M-V, the main method, less 8 kJ/mol for each bound water, which is our estimate of its gain from outer waters. The lowest was given outer waters, as were any close second and any likely form with one or two more bound waters, which may last only among outer ones. The lowest of those was then taken, by that method and the potential's vibrations, or by DFT's own where those were in doubt. It's used in every method. The model with no outer waters uses the form from which that cluster was begun, which needn't be its own lowest. Except under its clusters, a species is described below as it is with no outer waters.", "outer_waters": "The learned potential searched about 250 arrangements of the outer waters on that form, and B3LYP-D4 relaxed the whole of the likeliest cluster in which the solute keeps its protons and ligands. Its vibrations are from one-sided differences of DFT's forces, less the potential's estimate of their anharmonic error. A solute X has the chemical potential of X(H₂O)₁₂, less that of (H₂O)₁₂ at a twelfth of the liquid's concentration. One minimum so stands for the liquid's many arrangements. Bound waters may come off as it relaxes, which leaves more than 12 outer ones, and those further ones are subtracted at water's own chemical potential. The solute's conformation isn't searched again among the waters, so it may keep an inner hydrogen bond that they would really open. A free ligand, or an ion with only water's ligands, usually has the mean of two or three independent searches. Any CCSD(T) value with outer waters is ωB97M-V's, plus what CCSD(T) changes in the reaction without them, in which each proton is for this counted as H₃O⁺ less H₂O. There is none if a species has another form among the waters.", "free_energies": "All methods share the terms for nuclear motion: a rigid rotor with B3LYP-D4's unscaled harmonic vibrations, from differences of its forces, with Grimme's free-rotor entropy for modes under about 100 cm⁻¹. Small imaginary wavenumbers, which waters' nearly free turns often give, count as real. The terms include the spin's multiplicity and the symmetry number, which for a complex and its clusters is that of its donors on the nearest ideal polyhedron, halved if it's chiral and its ligand isn't. A linear complex has the whole molecule's, if that is larger. Other forms, conformers and orbital degeneracy aren't counted. Solutes are at 1 mol/L, and water is the pure liquid.", "stand_ins": "So it searched again, with a closed-shell element standing in for the centre, for the forms and outer waters of [MoO₃F(H₂O)]⁻, and for the forms and outer waters of [MoOF(OH)₄]²⁻. DFT relaxed both results with the real element, and the second was taken if it was clearly lower or a new form.", "energies": "Final energies are single points by PySCF, in the def2-TZVPD basis with density fitting, in SMD's continuum of water at 25 °C, with SMD18's radii for Br and I and at least 2 Å for each metal. Elements past Kr have def2's scalar-relativistic core potentials, and there is no other relativity, no spin–orbit coupling and no counterpoise correction. The second continuum is C-PCM, with 1.2 times the van der Waals radii (1.32 Å for H, and at least 2.4 Å for metals) and no surface tensions. The values in a vacuum are on the same structures. There most ions with two or more negative charges don't bind their last electrons, which only the basis holds in. Open shells are unrestricted. Several fillings of the centre's open shell were tried where its levels lie close.", "water": "With outer waters, a water molecule's chemical potential is the step from (H₂O)₁₂ to (H₂O)₁₃, by the means of about 16 searches of each. Without them, it's that of one molecule in the continuum, at 55.34 mol/L.", "protons": "With outer waters, the proton's chemical potential is calculated, as the step from (H₂O)₁₂ to H⁺(H₂O)₁₂. Without them it isn't calculated: its hydration free energy is −1112.5 kJ/mol, which Tissandier and colleagues derived from measurements (as given by Kelly, Cramer and Truhlar, J. Phys. Chem. B 111, 408).", "electrons": "The electron is at the standard hydrogen electrode, with H₂ gas at 1 bar calculated in the same method.", "properties": "Charges, spins and Wiberg's bond orders are of ωB97M-V's orbitals in SMD, in intrinsic atomic orbitals that are built on the free atoms' Hartree–Fock orbitals. The frontier levels are that calculation's too, where the lowest empty one is often a diffuse state, and the dipole is about the centre of mass.", "tests": "Of 464 species that were searched again with twice the starts, 13 came out over 14 kJ/mol lower with outer waters, which is 2.5 powers of ten in a constant, and 13 as much higher. The largest fall was 25 kJ/mol. Of 925 searches of outer waters on ions that had several, 1 ended over 25 kJ/mol above their middle one, or the lower of two. Such a stray is left out, but wouldn't be noticed in a complex with a ligand, which nearly always has only one. In 189 reactions with no outer waters, ωB97M-V/def2-QZVPPD was 2.9 kJ/mol from the main method on average (4.2% of their free energies' mean size). In 189 reactions with no outer waters, ωB97M-V by Psi4 was 0.9 kJ/mol from the main method on average (1.3% of their free energies' mean size).", "runs": "The runs below include those on rival forms, whose warnings needn't apply to the forms that are used."}, "results": [{"model": "with 12 outer waters", "equation": "[MoO₃F(H₂O)₂]⁻ + e⁻ ⇌ [MoOF(OH)₄]²⁻", "known_error": "Against 76 potentials that were measured, or follow from measured constants, ωB97M-V's values with 12 outer waters were 0.20 V off on average (34% of their mean size), with a mean error of +0.12. The other methods' average misses were: PBE0-D3(BJ) 0.19, r²SCAN-D4 0.31, CCSD(T) 0.08 (on 12). Between like-charged cases that differ only in the ion or the ligand, the 104 changes were off by 35% of their measured mean size, and 96% of the 83 of 0.2 V or more had the right sign. Within one oxidation state, the 46 changes were off by 14% of their measured mean size, and 100% of the 35 of 0.2 V or more had the right sign. The check of ωB97M-V, whose marks were 0.3 V, 50% and 85%, was passed. For the 4 with this case's charges, the mean error was +0.44. Too few have this ion or this ligand to give an error for those.", "scatter": "Independent searches of one solute's outer waters scatter by about 6 kJ/mol, which here is a standard deviation of about 0.08 in the value.", "standard potential against the hydrogen electrode, in V": {"ωB97M-V": -0.32, "PBE0-D3(BJ)": -0.42, "r²SCAN-D4": -0.74}, "agreement": "The 3 methods agree in sign, and span 0.42, or 131% of ωB97M-V's value. They share the structures and the model of the water, whose errors aren't in that spread."}, {"model": "with no outer waters", "equation": "[MoO₃F(H₂O)]⁻ + H₂O + e⁻ ⇌ [MoOF(OH)₄]²⁻", "known_error": "Against 76 potentials that were measured, or follow from measured constants, ωB97M-V's values with no outer waters were 0.47 V off on average (83% of their mean size), with a mean error of +0.43. The other methods' average misses were: PBE0-D3(BJ) 0.36, r²SCAN-D4 0.27, LC-ωPBE-D3(BJ) 0.44, CCSD(T) 0.29 (on 12). Between like-charged cases that differ only in the ion or the ligand, the 104 changes were off by 29% of their measured mean size, and 99% of the 83 of 0.2 V or more had the right sign. Within one oxidation state, the 46 changes were off by 18% of their measured mean size, and 100% of the 35 of 0.2 V or more had the right sign. The check of ωB97M-V, whose marks were 0.3 V, 50% and 85%, was missed. For the 4 with this case's charges, the mean error was +0.18. Too few have this ion or this ligand to give an error for those.", "standard potential against the hydrogen electrode, in V": {"ωB97M-V": -0.75, "PBE0-D3(BJ)": -1.15, "r²SCAN-D4": -1.35, "LC-ωPBE-D3(BJ)": -0.86}, "agreement": "The 4 methods agree in sign, and span 0.60, or 80% of ωB97M-V's value. They share the structures and the model of the water, whose errors aren't in that spread.", "in_another_continuum": {"ωB97M-V in C-PCM": -0.87}}], "free_energy's_parts_kJ_per_mol, with H₂ as the reductant": {"ωB97M-V energy in a vacuum": 1753.2, "ωB97M-V SMD solvation": -574.7, "the protons' cited hydration": -1112.5, "B3LYP-D4 nuclear motion, with spin and symmetry": 6.5, "total with no outer waters": 72.5, "ωB97M-V change to the model with outer waters": -42.0, "total with 12 outer waters": 30.5}, "species": [{"species": "[MoO₃F(H₂O)]⁻", "spin": "singlet", "coordination_number": 5, "shape": "distorted trigonal bipyramidal", "opposite_each_other": ["H₂O and O"], "bonds_to_the_centre": [{"donor": "F", "B3LYP-D4_lengths_Å": [1.927], "ωB97M-V_bond_orders": [0.53]}, {"donor": "O", "B3LYP-D4_lengths_Å": [1.732, 1.735, 1.735], "ωB97M-V_bond_orders": [1.54, 1.5, 1.5]}, {"donor": "H₂O", "B3LYP-D4_lengths_Å": [2.574], "ωB97M-V_bond_orders": [0.11]}], "ωB97M-V_charges_e": {"Mo": 1.89, "F": -0.6, "O, on average": -0.79, "H₂O": 0.07}, "most_positive_proton": {"on": "O", "ωB97M-V_charge_e": 0.42, "B3LYP-D4_bond_length_Å": 0.97}, "ωB97M-V_levels_eV": {"highest filled": -10.288, "lowest empty": 0.784}, "ωB97M-V_dipole_D": 6.75, "ωB97M-V_SMD_solvation_energy_kJ_per_mol": -300.1, "B3LYP-D4_zero_point_energy_kJ_per_mol": 91.5, "symmetry_number": 1, "searched": {"relaxations by the learned potential": 396, "constitutions ranked by DFT": 21, "forms that DFT began to relax": 15}, "other_forms": [{"form": "[MoO₃F]⁻", "spin": "singlet", "shape": "tetrahedral", "donors": {"F": 1, "O": 3}, "free_energy_above_it_with_no_outer_waters_kJ_per_mol": {"ωB97M-V": -16.4, "PBE0-D3(BJ)": -19.4, "r²SCAN-D4": -12.5, "LC-ωPBE-D3(BJ)": -20.1}}, {"form": "[MoO₂F(OH)₂]⁻", "spin": "singlet", "shape": "square pyramidal", "donors": {"F": 1, "O": 2, "OH": 2}, "free_energy_above_it_with_no_outer_waters_kJ_per_mol": {"ωB97M-V": 5.9, "PBE0-D3(BJ)": 7.7, "r²SCAN-D4": 5.7, "LC-ωPBE-D3(BJ)": 4.5}}], "B3LYP-D4_harmonic_wavenumbers_cm⁻¹": "104 114 136 186 208 257 302 331 342 407 487 567 857 858 954 1584 3763 3840", "B3LYP-D4_atoms_Å": "Mo 0.000 0.000 0.000; F -1.586 -0.914 0.602; O -0.210 -0.201 -1.708; O 0.062 1.715 0.257; O -0.054 -0.006 2.574; O 1.537 -0.720 0.361; H 0.646 0.566 2.926; H -0.877 0.376 2.920", "forms_compared_with_outer_waters": {"about": "Each is from its own search, and as DFT left it. Their free energies are by ωB97M-V and the learned potential's vibrations, and are unsure by about 10 kJ/mol. ", "forms": [{"form": "[MoO₃F(H₂O)₂]⁻", "spin": "singlet", "shape": "octahedral", "donors": {"F": 1, "O": 3, "H₂O": 2}, "free_energy_kJ_per_mol": 0}, {"form": "[MoO₃F(H₂O)]⁻", "spin": "singlet", "shape": "trigonal bipyramidal", "donors": {"F": 1, "O": 3, "H₂O": 1}, "free_energy_kJ_per_mol": 18}]}, "its_clusters_with_outer_waters": [{"its_form_in_this_cluster": {"form": "[MoO₃F(H₂O)₂]⁻", "spin": "singlet", "shape": "octahedral", "donors": {"F": 1, "O": 3, "H₂O": 2}}, "hydrogen_bonds_given_to_the_outer_waters": 4, "hydrogen_bonds_taken_from_them": 7, "ωB97M-V_charge_on_them_e": -0.13, "B3LYP-D4_bonds_to_the_centre_Å": {"F": [2.083], "O": [1.734, 1.748, 1.752], "H₂O": [2.301, 2.311]}, "ωB97M-V_chemical_potential_less_that_with_no_outer_waters_kJ_per_mol": 2.3}], "the_first_cluster's_B3LYP-D4_atoms_Å": "Mo 0.000 0.000 0.000; F -1.479 -1.394 0.456; O 0.143 -0.602 -1.620; O 0.713 1.598 -0.092; O -0.993 0.738 1.952; O 1.180 -0.900 0.923; H -0.893 1.697 2.160; H -0.791 0.245 2.786; O -1.934 1.061 -0.654; H -1.989 2.018 -0.400; H -2.769 0.641 -0.342; O -3.984 -0.516 0.302; H -3.164 -1.022 0.498; H -4.314 -0.228 1.167; O -0.450 -0.728 4.182; H -0.704 -1.588 3.749; H -1.056 -0.610 4.929; O -3.084 1.334 -3.944; H -3.235 1.344 -4.900; H -2.100 1.338 -3.845; O -0.619 3.421 2.418; H 0.365 3.307 2.429; H -0.863 3.804 3.273; O -1.069 -2.899 2.692; H -0.163 -3.233 2.498; H -1.298 -2.392 1.882; O -1.973 3.688 0.027; H -2.837 4.103 0.164; H -1.521 3.708 0.904; O 1.966 2.637 2.087; H 2.044 1.823 2.642; H 1.607 2.291 1.233; O 2.105 0.147 3.318; H 1.301 -0.068 3.833; H 1.902 -0.261 2.445; O 1.554 -3.428 1.888; H 2.201 -3.360 2.606; H 1.512 -2.521 1.501; O -0.347 1.363 -3.602; H -0.165 0.639 -2.965; H -0.203 2.183 -3.074; O 4.441 3.768 1.654; H 4.459 4.579 2.183; H 3.550 3.377 1.826; O 0.130 3.544 -1.896; H 0.477 2.879 -1.255; H -0.696 3.823 -1.456"}, {"species": "[MoOF(OH)₄]²⁻", "spin": "doublet", "spins_tried": ["doublet"], "ωB97M-V_⟨S²⟩": 0.756, "coordination_number": 6, "shape": "distorted octahedral", "opposite_each_other": ["F and O", "OH and OH", "OH and OH"], "bonds_to_the_centre": [{"donor": "F", "B3LYP-D4_lengths_Å": [2.118], "ωB97M-V_bond_orders": [0.32]}, {"donor": "O", "B3LYP-D4_lengths_Å": [1.713], "ωB97M-V_bond_orders": [1.76]}, {"donor": "OH", "B3LYP-D4_lengths_Å": [2.006, 2.007, 2.06, 2.06], "ωB97M-V_bond_orders": [0.6, 0.6, 0.54, 0.54]}], "ωB97M-V_charges_e": {"Mo": 1.81, "F": -0.74, "O": -0.68, "OH, on average": -0.6}, "ωB97M-V_spin_on_the_centre": 0.94, "most_positive_proton": {"on": "O", "ωB97M-V_charge_e": 0.374, "B3LYP-D4_bond_length_Å": 0.97}, "ωB97M-V_levels_eV": {"highest filled": -7.645, "lowest empty": 0.952}, "ωB97M-V_dipole_D": 1.96, "ωB97M-V_SMD_solvation_energy_kJ_per_mol": -905.5, "B3LYP-D4_zero_point_energy_kJ_per_mol": 144.9, "symmetry_number": 4, "searched": {"relaxations by the learned potential": 264, "constitutions ranked by DFT": 15, "forms that DFT began to relax": 13}, "other_forms": [{"form": "[MoO₂F(OH)₂]²⁻", "spin": "doublet", "shape": "trigonal bipyramidal", "donors": {"F": 1, "OH": 2, "O": 2}, "free_energy_above_it_with_no_outer_waters_kJ_per_mol": {"ωB97M-V": 1.5, "PBE0-D3(BJ)": -7.9, "r²SCAN-D4": -1.4, "LC-ωPBE-D3(BJ)": -0.1}}], "B3LYP-D4_harmonic_wavenumbers_cm⁻¹": "69 144 161 189 196 208 225 250 254 265 272 338 344 369 451 473 487 545 701 718 738 743 922 3773 3774 3805 3806", "B3LYP-D4_atoms_Å": "Mo 0.000 0.000 0.000; F -0.789 -0.237 1.951; O 0.429 -0.118 -1.654; O 0.316 -2.009 0.327; O -0.313 1.966 0.250; O 1.754 0.383 0.896; O -2.008 -0.229 -0.399; H -2.464 -0.424 0.432; H 2.183 -0.431 1.204; H -0.082 -2.244 1.178; H -1.247 2.198 0.129", "its_clusters_with_outer_waters": [{"hydrogen_bonds_given_to_the_outer_waters": 3, "hydrogen_bonds_taken_from_them": 9, "ωB97M-V_charge_on_them_e": -0.59, "B3LYP-D4_bonds_to_the_centre_Å": {"F": [2.202], "O": [1.705], "OH": [1.984, 2.007, 2.036, 2.059]}, "ωB97M-V_chemical_potential_less_that_with_no_outer_waters_kJ_per_mol": -37.7}], "the_first_cluster's_B3LYP-D4_atoms_Å": "Mo 0.000 0.000 0.000; F -0.388 -0.749 2.034; O 0.396 0.410 -1.607; O 1.088 -1.748 -0.035; O -1.060 1.583 0.553; O 1.559 0.861 0.987; O -1.687 -1.031 -0.344; H -2.434 -0.812 0.248; H 2.318 0.257 1.020; H 1.364 -2.067 0.842; H -1.971 1.632 0.193; O 1.446 1.792 3.517; H 1.381 1.016 4.093; H 1.480 1.420 2.594; O -3.741 1.724 -0.513; H -3.526 1.193 -1.311; H -3.961 1.046 0.164; O -2.317 0.240 3.506; H -2.059 1.189 3.469; H -1.572 -0.195 3.016; O 3.072 -2.875 -3.385; H 2.882 -2.321 -4.157; H 3.271 -2.233 -2.653; O -1.147 2.746 2.982; H -1.124 2.382 2.056; H -0.254 2.512 3.319; O 3.476 -1.217 -1.255; H 2.618 -1.390 -0.785; H 3.390 -0.298 -1.594; O 1.643 -2.135 2.919; H 0.864 -1.565 2.697; H 2.372 -1.512 3.057; O 2.683 3.036 -0.115; H 3.464 3.240 0.420; H 2.245 2.269 0.348; O 2.948 1.348 -2.326; H 2.012 1.064 -2.281; H 3.005 2.008 -1.597; O -2.848 -0.019 -2.553; H -3.527 -0.647 -2.843; H -2.383 -0.473 -1.796; O 0.640 -3.541 -2.023; H 0.757 -2.917 -1.261; H 1.437 -3.384 -2.570; O -3.914 -0.286 1.379; H -3.427 -0.075 2.220; H -4.660 -0.849 1.632"}], "run_times": ["a search by a learned potential (OrbMol-v2, with a cheap continuum), with single points by B3LYP-D4 in C-PCM water in PySCF, 2 runs (3 to 14 atoms): 18 to 69 s each on 8 vCPUs (AMD EPYC, Intel Xeon).", "relaxation of the likeliest forms by B3LYP-D4 in C-PCM water, in PySCF, 5 runs (11 to 14 atoms): 114 to 504 s each on 8 vCPUs (AMD EPYC, Intel Xeon).", "a search by a learned potential (OrbMol-v2, with a cheap continuum), with single points and forces by B3LYP-D4 in C-PCM water in PySCF, 2 runs (14 atoms): 124 to 257 s each on 8 vCPUs (AMD EPYC, Intel Xeon).", "a search by a learned potential (OrbMol-v2, with a cheap continuum and a closed-shell stand-in for the centre), with single points and forces by B3LYP-D4 in C-PCM water in PySCF, 2 runs (14 atoms): 100 to 139 s each on 8 vCPUs (Intel Xeon).", "relaxation of the likeliest forms by B3LYP-D4 in C-PCM water, in PySCF (3 atoms): 17 s on 4 vCPUs (AMD EPYC).", "vibrations by B3LYP-D4 in C-PCM water, in PySCF, 6 runs (2 to 8 atoms): 5 to 176 s each on 4 vCPUs (AMD EPYC, Intel Xeon).", "def2-TZVPD single points in PySCF, in four functionals in SMD water, and in ωB97M-V also in C-PCM and a vacuum, 13 runs (2 to 11 atoms): 5 to 358 s each on 4 vCPUs (AMD EPYC).", "a search for forms with more bound waters by a learned potential (OrbMol-v2, with a cheap continuum), with single points by B3LYP-D4 in C-PCM water in PySCF (14 atoms): 48 s on 8 vCPUs (Intel Xeon).", "a search of outer waters by a learned potential (OrbMol-v2, with a cheap continuum), 4 runs (41 to 47 atoms): 410 to 1,168 s each on 32 vCPUs (AMD EPYC, Intel Xeon).", "relaxation with outer waters by B3LYP-D4 in C-PCM water, in PySCF, 8 runs (41 to 47 atoms): 604 to 2,171 s each on 16 vCPUs (AMD EPYC, Intel Xeon).", "a search of outer waters by a learned potential (OrbMol-v2, with a cheap continuum), with a closed-shell stand-in for the centre, 4 runs (41 to 47 atoms): 631 to 927 s each on 32 vCPUs (AMD EPYC, Intel Xeon).", "def2-TZVPD single points in PySCF, in three functionals in SMD water, 4 runs (41 to 47 atoms): 731 to 1,039 s each on 16 vCPUs (AMD EPYC).", "vibrations with outer waters by B3LYP-D4 in C-PCM water, in PySCF, 4 runs (47 atoms): 1,369 to 4,573 s each on 32 vCPUs (AMD EPYC).", "vibrations by B3LYP-D4 in C-PCM water, in PySCF (11 atoms): 146 s on 16 vCPUs (Intel Xeon).", "relaxation by B3LYP-D4 in C-PCM water, in PySCF (2 atoms): 17 s on 4 vCPUs (AMD EPYC)."]}